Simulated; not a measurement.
{"formula": "Zn2TeF8", "space_group": "C2/m", "property": "band gap", "method": {"name": "HSE06, without phonons or spin–orbit coupling, but for the values that name the coupling", "program": "dft", "known_error": "In our tests on 31 oxides and halides of Zn, Cd, Ga, In, Ge, Sn or Sb, HSE06's gap was nearly always narrower than the measured one, by 0.55 eV on average."}, "notes": ["The change that spin–orbit coupling makes to the gap is from HSE06 made self-consistent with it.", "Coordinates of k are in the reciprocal axes of the conventional cell."], "values": {"band_gap_eV": 3.88, "gap_type": "indirect", "valence_top_at": "zone-boundary point k = (1, 0, −0.5)", "conduction_bottom_at": "zone-boundary point k = (0, 0, 0.5)", "least_direct_gap_eV": 4.52, "least_direct_gap_at": "zone-boundary point k = (0, 0, 0.5)", "band_gap_with_spin_orbit_eV": 3.8, "least_direct_gap_with_spin_orbit_eV": 4.45}, "structure": {"cell": {"a": 9.653, "b": 7.119, "c": 4.197, "beta": 91.54}, "sites": [["Zn", "4i", 0.3835, 0, 0.7388], ["Te", "2a", 0, 0, 0], ["F", "4i", 0.1802, 0, 0.739], ["F", "4i", 0.4073, 0, 0.2459], ["F", "8j", 0.1016, 0.215, 0.2476]], "relaxed_in": "r²SCAN", "starting_structure": "a calculated one from the Alexandria database"}, "ground_state": {"method": "r²SCAN", "program": "dft", "energy_above_hull_meV_per_atom": 130, "band_gap_eV": 2.91, "band_gap_with_spin_orbit_eV": 2.84, "magnetic_order": "none"}, "run_times": {"this_property": ["HSE06 single point with band energies, 2 runs (11 atoms): 9 s (36 k-points, bands at 1 k-point) and 18 s (75 k-points, bands at 4 k-points) on 16 vCPUs (AMD EPYC).", "HSE06+SOC single point with band energies (11 atoms, 36 k-points, bands at 1 k-point): 40 s on 16 vCPUs (AMD EPYC).", "Together these used 18 vCPU-minutes."]}}